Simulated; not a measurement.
{"formula": "ZnV2O4", "space_group": "P1", "property": "effective masses", "method": {"name": "r²SCAN+U without spin–orbit coupling or phonons, as the bare bands' conductivity masses, averaged over each edge's carriers at 300 K", "program": "The DFT code and BoltzTraP2 26.3.1"}, "notes": ["A carrier's mass is the harmonic mean over directions.", "The distance to the next band is the least at one k-point, among the states within 0.1 eV of the edge.", "A density-of-states mass is that of one band with both spins which would hold as many carriers.", "The moments are held in their order, which a real crystal may have lost at 300 K. Another order, even of nearly the same energy, can halve or double a heavy mass.", "Values are capped at 50 mₑ. A heavier mass is only rough, and the interpolation's noise can make it far too light.", "These masses can depend strongly on the U, and with the same U two codes differed by a quarter in one of our tests. Real carriers in such a crystal may hop as small polarons, which are left out.", "Coordinates of k are in the reciprocal axes of the conventional cell.", "The remaining notes are on the crystal's structure and ground state.", "In our tests on oxides, the gap in r²SCAN with a U missed measured ones by 0.5 eV on average, and was about as often too wide as too narrow.", "r²SCAN+U can choose the wrong magnetic order, or give one to a crystal that really has none.", "With a U, an order of the d orbitals can distort a crystal far more than it really does."], "caution": "Some of these results are doubtful; see the notes after them.", "values": {"electron_mass_mₑ": 8.0, "electron_masses_by_direction_mₑ": {"at 4° from [1−10]": 2.8, "at 4° from [110]": 45, "along c": "over 50"}, "electron_density_of_states_mass_mₑ": 5.4, "effective_density_of_conduction_states_at_300_K_per_cm3": 3.1e+20, "conduction_bottom_at": "zone-boundary point k = (0.5, 0.5, 0.5)", "distance_to_the_next_conduction_band_of_its_spin_eV": 0.07, "distance_to_the_conduction_bottom_of_the_other_spin_eV": 0.07, "hole_mass_mₑ": 12, "hole_masses_by_direction_mₑ": {"at 6° from the normal to the bc plane": 5.7, "at 6° from b": 15, "along c": "over 50"}, "hole_density_of_states_mass_mₑ": 5.1, "effective_density_of_valence_states_at_300_K_per_cm3": 2.9e+20, "valence_top_at": "zone-boundary point k = (0.5, 0, 0)", "distance_to_the_next_valence_band_of_its_spin_eV": 0.05, "distance_to_the_valence_top_of_the_other_spin_eV": 0.13}, "structure": {"cell": {"a": 5.942, "b": 5.944, "c": 14.647, "alpha": 89.84, "beta": 89.7, "gamma": 60.16}, "sites": [["Zn", "1a", 0, 0, 0], ["Zn", "1a", 0.0006, 0.0002, 0.2462], ["Zn", "1a", 0.0125, 0.9934, 0.6232], ["Zn", "1a", 0.3433, 0.3286, 0.5808], ["Zn", "1a", 0.6695, 0.6646, 0.2886], ["Zn", "1a", 0.6709, 0.6652, 0.9171], ["V", "1a", 0.175, 0.6614, 0.7917], ["V", "1a", 0.1756, 0.1628, 0.7919], ["V", "1a", 0.3334, 0.3351, 0.9581], ["V", "1a", 0.338, 0.8296, 0.458], ["V", "1a", 0.3387, 0.3289, 0.3338], ["V", "1a", 0.4988, 0.5001, 0.1235], ["V", "1a", 0.4996, 0.9963, 0.1242], ["V", "1a", 0.6715, 0.1642, 0.7918], ["V", "1a", 0.6764, 0.6598, 0.6666], ["V", "1a", 0.8428, 0.3243, 0.4576], ["V", "1a", 0.8432, 0.8306, 0.4572], ["V", "1a", 0.9964, 0.4994, 0.1247], ["O", "1a", 0.0018, 0.0053, 0.8641], ["O", "1a", 0.0041, 0.9918, 0.3815], ["O", "1a", 0.0318, 0.4917, 0.8716], ["O", "1a", 0.166, 0.153, 0.5314], ["O", "1a", 0.1704, 0.6835, 0.5354], ["O", "1a", 0.1722, 0.6378, 0.0416], ["O", "1a", 0.1784, 0.179, 0.0465], ["O", "1a", 0.331, 0.828, 0.7133], ["O", "1a", 0.3364, 0.3365, 0.2029], ["O", "1a", 0.3446, 0.3207, 0.7171], ["O", "1a", 0.3572, 0.819, 0.199], ["O", "1a", 0.4836, 0.0272, 0.873], ["O", "1a", 0.4964, 0.4827, 0.8676], ["O", "1a", 0.5101, 0.979, 0.378], ["O", "1a", 0.5152, 0.5004, 0.3818], ["O", "1a", 0.6351, 0.1802, 0.0434], ["O", "1a", 0.6611, 0.6602, 0.049], ["O", "1a", 0.6791, 0.6636, 0.5356], ["O", "1a", 0.7002, 0.1473, 0.5336], ["O", "1a", 0.8234, 0.8252, 0.1967], ["O", "1a", 0.8264, 0.3548, 0.2012], ["O", "1a", 0.8474, 0.8354, 0.7157], ["O", "1a", 0.8572, 0.3102, 0.7119], ["O", "1a", 0.9891, 0.5059, 0.3805]], "relaxed_in": "r²SCAN+U (U = 1 eV on V)", "starting_structure": "a calculated one from the Materials Project"}, "ground_state": {"method": "r²SCAN+U", "program": "dft", "energy_above_hull_meV_per_atom": 49, "magnetic_order": "ferrimagnetic", "kind_of_order_is_decided_in_this_method": false}, "notes_on_the_results": {"notes": ["Electrons, whose edge lies at the zone-boundary point k = (0.5, 0.5, 0.5): 2.83 mₑ at 4° from [1−10], 45.4 at 4° from [110] and over 3600 along c, with a harmonic mean of 7.99. Their density-of-states mass, that of one band with both spins which would hold as many carriers as all their valleys do, is 5.37 mₑ. At the edge's own wavevector, the next band of its spin lies 0.26 eV higher. Among the states within 0.1 eV of the edge, that vertical distance falls to about 0.07 eV. The other spin's edge lies about 0.07 eV higher.", "Holes, whose edge lies at the zone-boundary point k = (0.5, 0, 0): 5.66 mₑ at 6° from the normal to the bc plane, 15.1 at 6° from b and 170 along c, with a harmonic mean of 12.1. Their density-of-states mass, that of one band with both spins which would hold as many carriers as all their valleys do, is 5.12 mₑ. At the edge's own wavevector, the next band of its spin lies 0.14 eV lower. Among the states within 0.1 eV of the edge, that vertical distance falls to about 0.05 eV. The other spin's edge lies about 0.13 eV lower.", "HSE06 puts the conduction bottom at Γ, so the electrons' masses may differ from these.", "The gap of these bands, 1.01 eV, is well under HSE06's, 2.46, but HSE06 can overstate the gaps of such compounds, so either may be the nearer.", "The remaining notes are on the crystal's structure and ground state.", "The crystal's relaxation began in space group P3m1 with 42 atoms in the primitive cell, and didn't keep that symmetry.", "The crystal lies 49 meV per atom above another structure of this formula, one from the Materials Project in space group I4_1/a.", "The magnetic order is undecided, since the lowest states are too close to rank with confidence."], "on_the_method": {"known_error": "We have no test on magnets or on bands as narrow as its electrons' and holes', whose masses depend strongly on the functional and the U, and whose real carriers often hop as small polarons."}}, "run_times": {"this_property": ["r²SCAN+U single point with band energies, 4 runs (42 atoms, 120 k-points, spin-polarised): from 3.4 min (bands at 71 k-points) to 11 min (bands at 320 k-points) on 16 vCPUs (AMD EPYC), summing to 30 min.", "BoltzTraP2, band interpolation and Boltzmann transport (42 atoms, 21 bands, 323 irreducible k-points): 8 s on 4 vCPUs (AMD EPYC).", "Together these used 8.1 vCPU-hours."]}}